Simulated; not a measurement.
{"formula": "Hf3ZnGa3", "space_group": "C2/m", "property": "relaxed structure and formation energy", "method": {"name": "r²SCAN", "program": "dft", "known_error": "On alloys and other crystals with few anions or none in our tests, it missed measured formation enthalpies by 0.05 eV per atom and volumes by 1.5% on average. Its competing phases and elements may have used any of our builds. Put on one zero, their energies agreed within 0.13 meV per atom in nine of ten, but about one magnetic run in fifty ended in another state."}, "notes": ["A learned potential took the relaxation's first steps, and DFT finished it. No distortion of lower symmetry was looked for, except any that an order of spins or orbitals brings, so the crystal may be unstable against one.", "The values with spin–orbit coupling rest on a further run, with no atom moved. All the others leave it out.", "The hull is built from a list of measured and predicted phases of these elements, in the same method. Most of those were relaxed by a learned potential and then loosely by DFT, which in a few left the potential's cell as it was.", "In our tests the cohesive energies of 22 transition metals missed by 0.4 eV per atom on average, and a compound carries its elements' errors in proportion.", "The states at the Fermi level are averaged over about 0.1 eV.", "A label such as Hf1 counts that element's sites, in the structure's order.", "The formation energy is relative to hcp Hf, hcp Zn and α-Ga.", "Our list of phases has no other structure of this formula, so none was compared."], "values": {"formation_energy_eV_per_atom": -0.526, "energy_above_hull_meV_per_atom": 16, "cohesive_energy_eV_per_atom": 4.68, "band_gap_eV": 0.0, "states_at_fermi_level_per_eV_per_atom": 0.4, "unenhanced_sommerfeld_coefficient_mJ_per_K2_per_mol_of_atoms": 0.94, "density_g_per_cm3": 10.87, "volume_Å3_per_atom": 17.68, "magnetic_order": "none", "formation_energy_with_spin_orbit_eV_per_atom": -0.525, "band_gap_with_spin_orbit_eV": 0.0, "states_at_fermi_level_with_spin_orbit_per_eV_per_atom": 0.4, "dimensions_of_bonding": 3, "is_polar": false, "nearest_neighbours_Å": {"Zn–Ga": 2.41, "Ga–Ga": 2.49, "Hf–Ga": 2.76}, "neighbours": {"Hf1": "6 Ga (2 at 2.76, 2 at 2.89 and 2 at 2.94 Å), 3 Zn (1 at 2.91 and 2 at 2.92 Å) and 5 Hf (1 at 3.43, 3 at 3.46 and 1 at 3.64 Å) [1 more Zn at 3.35 Å]", "Hf2": "7 Ga (3 at 2.77, 2 at 2.79 and 2 at 3.01 Å) and 8 Hf at 3.39 to 3.74 Å", "Hf3": "6 Ga (3 at 2.79, 1 at 2.89 and 2 at 3.00 Å), 2 Zn at 2.92 Å and 7 Hf at 3.39 to 3.74 Å", "Zn": "4 Ga (2 at 2.41, 1 at 2.48 and 1 at 2.61 Å) and 5 Hf (1 at 2.91 and 4 at 2.92 Å)", "Ga1": "3 Zn (2 at 2.41 and 1 at 2.61 Å), 1 Ga at 2.52 Å and 5 Hf (3 at 2.89 and 2 at 2.94 Å)", "Ga2": "2 Ga at 2.49 and 2.50 Å (96° apart) and 7 Hf (1 at 2.77, 4 at 2.79 and 2 at 3.01 Å)", "Ga3": "1 Zn at 2.48 Å, 1 Ga at 2.50 Å and 7 Hf at 2.76 to 3.00 Å"}, "shortest_distances_of_other_pairs_Å": {"Zn–Zn": 3.52}, "lowest_mixture_of_other_formulas": [{"formula": "HfGa", "space_group": "I4_1/amd", "share_of_atoms": 0.714, "formation_energy_eV_per_atom": -0.604, "structure_is_by_analogy": true}, {"formula": "HfZn2Ga", "space_group": "P4/mmm", "share_of_atoms": 0.286, "formation_energy_eV_per_atom": -0.385, "structure_is_from": "the Materials Project"}], "energy_above_that_mixture_meV_per_atom": 16}, "structure": {"cell": {"a": 10.078, "b": 3.966, "c": 13.098, "beta": 109.01}, "sites": [["Hf", "4i", 0.0156, 0, 0.3722], ["Hf", "4i", 0.1071, 0, 0.9217], ["Hf", "4i", 0.2395, 0, 0.2235], ["Zn", "4i", 0.2667, 0, 0.6146], ["Ga", "4i", 0.3689, 0, 0.4557], ["Ga", "4i", 0.3844, 0, 0.9267], ["Ga", "4i", 0.4825, 0, 0.774]], "relaxed_in": "r²SCAN", "before_relaxation": {"source": "a calculated one from the Alexandria database", "space_group": "C2/m", "cell": {"a": 10.147, "b": 3.99, "c": 13.194, "beta": 108.88}, "sites": [["Hf", "4i", 0.0139, 0, 0.3713], ["Hf", "4i", 0.1077, 0, 0.922], ["Hf", "4i", 0.239, 0, 0.2235], ["Zn", "4i", 0.2684, 0, 0.6164], ["Ga", "4i", 0.3686, 0, 0.4562], ["Ga", "4i", 0.3837, 0, 0.9267], ["Ga", "4i", 0.485, 0, 0.775]]}}, "notes_on_the_results": {"notes": ["The HfGa in the mixture lies 29 meV per atom below a measured form, which is in space group Pbcm (COD 1522450).", "No lower state came from starting with parallel spins."]}, "run_times": {"relaxation_and_ground_state": ["The learned potential PET-MAD, first guess at the structure, which DFT may not use (14 atoms): 20 s on 4 vCPUs (AMD EPYC).", "r²SCAN single point, 2 runs (14 atoms): 24 s (36 k-points, spin-polarised) and 48 s (144 k-points, light settings) on 4 vCPUs (Intel Xeon).", "r²SCAN single point, 3 runs (14 atoms): from 10 s (144 k-points, spin-polarised, light settings) to 24 s (441 k-points) on 16 vCPUs, summing to 57 s.", "r²SCAN relaxation (14 atoms, 144 k-points, 6 steps): 46 s on 16 vCPUs (Intel Xeon).", "r²SCAN single point with band energies (14 atoms, 200 k-points, bands at 252 k-points): 25 s on 16 vCPUs (AMD EPYC).", "r²SCAN single point with density of states (14 atoms, 108 k-points, 864-point k-mesh for the density of states): 14 s on 16 vCPUs (AMD EPYC).", "r²SCAN+SOC single point with density of states (14 atoms, 108 k-points, 864-point k-mesh for the density of states): 65 s on 16 vCPUs (AMD EPYC).", "Together these used 61 vCPU-minutes."]}}